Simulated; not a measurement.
{"formula": "In3AlAs4", "space_group": "P-43m", "property": "a dopant's or impurity's charge states, levels and formation energy", "of": {"defect": "K on Al's site"}, "series": ["Guests on Al's site in In3AlAs4 (P-43m)", "K on Al's site in different crystals"], "results": {"r²SCAN+rVV10": {"method": {"name": "r²SCAN+rVV10 supercell at one k-point, searched from several starting structures in PBEsol, corrected for its size, and set against HSE06's band edges, with the energies of the states that are stable or nearly so from a larger supercell of 96 atoms at four k-points", "program": "VASP 6.6.1 for the supercells and the alignment of the band edges, and our DFT code for the host's permittivities, gap in HSE06 and competing phases, with our own scripts for the search, the relaxations and the size correction", "known_error": "As it's run here, against 16 measured levels of s and p elements on a site (12 in Si or Ge), this method was 0.09 eV off on average, or 7% of the gap (34% at worst), where guessing mid-gap is 31% off. That passed our mark. It gave no value for 2 more. The tests of the method as it's run here weren't blind: the calculation, and our rules for which values count, were refined after results on those cases had been seen, though nothing was fitted to them. Localised holes have come out as much as 0.8 eV too deep, which for Zn in Ga₂O₃ was 108% of the measured depth. Formation energies were checked only for 8 interstitial 3d metals in Si, and were 0.43 eV (16%) from measured ones on average, and mostly too low.", "formation_energies": "They are VASP's, all raised by 0.01 eV, which is our DFT code's difference from it on single points at a charge of −2, each with its own elements. That is because VASP's PAW files here are lighter."}, "values": {"host_band_gap_in_HSE06_eV": 1.04, "stable_charges": [1, 0, -1, -2], "transition_levels": [{"charges": "+1/0", "above_valence_band_eV": 0.1, "below_conduction_band_eV": 0.93}, {"charges": "0/-1", "above_valence_band_eV": null, "below_conduction_band_eV": null}, {"charges": "-1/-2", "rests_on": "the carrier's orbital in the distorted cell without it, which avoids self-interaction", "above_valence_band_eV": 0.72, "below_conduction_band_eV": 0.32, "kind": "hole localised at the defect"}], "formation_energy_with_fermi_level_at_valence_band_top_eV": {"+2": 3.35, "+1": 2.97, "0": 3.08, "-1": 3.48, "-2": 4.2}, "formation_energy_with_fermi_level_in_mid_gap_eV": 2.96, "growth_for_these_energies": {"favours_the_defect": "most", "chemical_potentials_from_elements_at_0_K_eV": {"K": -1.23, "Al": -1.1}, "in_equilibrium_with": ["the phases into which the crystal would decompose, in its place", "solid InAs from the Materials Project", "solid K₃As₇ from the Materials Project", "solid K₂In₂As₃ from the Materials Project", "solid AlAs from the Materials Project"]}, "unpaired_electrons": {"+1": 1, "0": 2, "-1": 1, "-2": 0}}, "bader_charges": {"method": "Bader's partition of r²SCAN+rVV10's density in our DFT code, on VASP's structures and spins, in units of e. They are usually much smaller than formal charges.", "by_the_cell's_charge": {"+1": {"guest": 0.77, "atom_that_it_replaces": 2.08, "nearest_neighbours": [{"element": "In", "count": 2, "mean_charge": 0.79, "in_the_perfect_crystal": 0.84}, {"element": "As", "count": 4, "mean_charge": -0.72, "in_the_perfect_crystal": -1.15}]}, "0": {"guest": 0.76, "atom_that_it_replaces": 2.08, "nearest_neighbours": [{"element": "As", "count": 4, "mean_charge": -0.78, "in_the_perfect_crystal": -1.15}]}, "−2": {"guest": 0.74, "atom_that_it_replaces": 2.08, "nearest_neighbours": [{"element": "In", "count": 2, "mean_charge": 0.73, "in_the_perfect_crystal": 0.84}, {"element": "As", "count": 4, "mean_charge": -0.89, "in_the_perfect_crystal": -1.15}]}}}, "second_code": {"method": "Our DFT code repeated the stable states in r²SCAN+rVV10 as single points on VASP's structures and spins, with its own PAW files and its own energies of the elements. It then searched each for a lower electronic state, with the spin free and the atoms held. The structures, the band edges, any change in a larger supercell and any hydrogen-like estimate are taken from the first calculation, so those aren't checked. For a localised carrier only the closed shell at its structure was repeated, since its energy is taken from that.", "levels_above_valence_band": {"(+1/0)": {"VASP_eV": 0.1, "dft_eV": 0.12, "difference_as_percent_of_the_gap": 1.3}, "(−1/−2)": {"VASP_eV": 0.72, "dft_eV": 0.71, "difference_as_percent_of_the_gap": -0.5}}, "formation_energy_from_the_elements_in_mid_gap": {"VASP_eV": 2.83, "dft_eV": 2.84, "difference_as_percent": 0.2}, "search_by_charge": {"+1": "It found no state more than 0.05 eV lower.", "0": "It found no state more than 0.05 eV lower.", "−2": "It found no state more than 0.05 eV lower."}}}, "HSE06": {"method": {"name": "HSE06 supercell at one k-point, with the atoms relaxed from where r²SCAN+rVV10 left them after a search in PBEsol, and from its own state with a further hole, and corrected for its size, with r²SCAN+rVV10's changes of energy in a larger supercell of 96 atoms at four k-points", "program": "Our DFT code, after the semilocal runs in VASP 6.6.1, with our own scripts for the search, the relaxations and the size correction", "known_error": "As it's run here, against 18 measured levels of s and p elements on a site (13 in Si or Ge), this method was 0.08 eV off on average, or 9% of the gap (36% at worst), and mostly too high, where guessing mid-gap is 32% off. That passed our mark. The tests of the method as it's run here weren't blind: the calculation, and our rules for which values count, were refined after results on those cases had been seen, though nothing was fitted to them. It usually binds a localised hole less deeply than the study in r²SCAN does."}, "values": {"host_band_gap_eV": 1.04, "stable_charges": [1, 0, -1, -2], "transition_levels": [{"charges": "+1/0", "above_valence_band_eV": 0.11, "below_conduction_band_eV": 0.93}, {"charges": "0/-1", "above_valence_band_eV": 0.52, "below_conduction_band_eV": 0.52}, {"charges": "-1/-2", "above_valence_band_eV": 0.63, "below_conduction_band_eV": 0.41}], "capture_of_a_carrier": {"charge_before": -1, "captures": "hole", "zero_phonon_line_eV": 0.52, "relaxation_energy_eV": 0.5, "mean_phonon_energy_meV": null, "huang_rhys_factor": null, "classical_barrier_to_nonradiative_capture_eV": 0.0, "emission_peak_if_radiative_eV": null, "emission_width_at_300_K_eV": null}}}, "DD-RSH-CAM": {"method": {"name": "DD-RSH-CAM supercell at one k-point, with the atoms relaxed from where r²SCAN+rVV10 left them after a search in PBEsol, and corrected for its size, with r²SCAN+rVV10's changes of energy in a larger supercell of 96 atoms at four k-points", "program": "Our DFT code, after the semilocal runs in VASP 6.6.1, with our own scripts for the search, the relaxations and the size correction", "known_error": "As it's run here, against 16 measured levels of s and p elements on a site (13 in Si or Ge), this method was 0.10 eV off on average, or 10% of the gap (42% at worst), and mostly too high, where guessing mid-gap is 31% off. That passed our mark. It gave no value for 2 more. The tests of the method as it's run here weren't blind: the calculation, and our rules for which values count, were refined after results on those cases had been seen, though nothing was fitted to them. Localised holes have come out over 1 eV too deep, which for Li in MgO is over 150% of the measured depth."}, "values": {"host_band_gap_eV": 1.15, "stable_charges": [1, 0, -1, -2], "transition_levels": [{"charges": "+1/0", "above_valence_band_eV": 0.17, "below_conduction_band_eV": 0.98}, {"charges": "0/-1", "above_valence_band_eV": 0.54, "below_conduction_band_eV": 0.61}, {"charges": "-1/-2", "above_valence_band_eV": 0.64, "below_conduction_band_eV": 0.51}], "capture_of_a_carrier": {"charge_before": 0, "captures": "electron", "zero_phonon_line_eV": 0.61, "relaxation_energy_eV": 0.25, "mean_phonon_energy_meV": 11, "huang_rhys_factor": 21.9, "classical_barrier_to_nonradiative_capture_eV": 0.13, "emission_peak_if_radiative_eV": 0.36, "emission_width_at_300_K_eV": 0.27}}}}, "formation_energy_from_the_elements_in_mid_gap": {"about": "The guest comes from its element at 0 K, and any atom that it replaces returns to its own, so no compound limits their chemical potentials. The Fermi level is in the middle of HSE06's gap, and each method has its own lowest charge there. The elements have r²SCAN's structures and magnetic orders in each method, but for weak moments and moves worth under 0.05 eV, and any change that r²SCAN found in a larger supercell is added in each, unless the notes on HSE06 say otherwise. Unless it's noted otherwise, the r²SCAN and rev-vdW-DF2 values are VASP's, shifted by our DFT code's difference from it on single points in r²SCAN. The HSE06 value comes from the same code and supercells as its levels, with no dispersion forces. The rev-vdW-DF2 value comes from single points in VASP on r²SCAN's structures and spins, at each charge within 0.5 eV of the lowest in r²SCAN. HSE06's and rev-vdW-DF2's formation energies haven't been checked against measurements. The charge in mid-gap is −1 in r²SCAN+rVV10, 0 in HSE06.", "r²SCAN+rVV10": {"program": "VASP, shifted towards our DFT code", "charge": -1, "energy_eV": 2.84}, "HSE06": {"program": "our DFT code", "charge": 0, "energy_eV": 3.33, "by_charge_with_fermi_level_at_valence_band_top_eV": {"+1": 3.22, "0": 3.33, "−1": 3.85, "−2": 4.48}}, "rev-vdW-DF2": {"no_value": "In r²SCAN the state in mid-gap has a localised carrier that this functional isn't expected to hold, so it wasn't run."}, "agreement": {"on_the_sign": "they agree", "spread_eV": 0.49, "spread_as_percent_of_the_mean_size": 16}}, "explaining_quantities": {"about": "These are for the first supercell, and the charges that came out stable, except those whose energy is only an estimate. Each functional relaxes from the last one's structure, and stops once it's predicted to gain under 8 meV more (16 in r²SCAN, after its first step), so distances may be a few hundredths of an Å off its own minimum, or still the last one's. One k-point can split bonds that should be equal, by as much as 6% for a soft centre in a narrow gap, and so a splitting of that size doesn't show a real distortion. A guest's move off its site may be false too. Orbitals are Kohn–Sham ones at the supercell's one k-point, which misses the band edges, and count from that functional's own valence-band top with no correction for the cell's charge, so they aren't transition levels. The nearest atoms needn't all be bonded.", "host_band_edges_on_r²SCAN+rVV10's_structure_with_the_mean_potentials_aligned": {"r²SCAN+rVV10": {"valence_band_top_eV": 0.0, "conduction_band_bottom_eV": 0.74}, "HSE06": {"valence_band_top_eV": -0.17, "conduction_band_bottom_eV": 0.87}}, "host_static_permittivity_in_r²SCAN_principal_values": [13.6, 13.6, 13.6], "r²SCAN+rVV10": {"moments_and_shares": "within VASP's atomic spheres", "nearest_atoms_of_the_replaced_atom_Å": {"As": [2.48, 2.48, 2.48, 2.48]}, "by_charge": {"+1": {"nearest_atoms_Å": {"As": [3.11, 3.12, 3.18, 3.19, 3.82, 3.86], "In": [3.54, 3.64, 3.84]}, "guest_off_its_site_Å": 1.21, "largest_move_of_a_host_atom_Å": 1.47, "the_cell's_moment_μB": 1, "moment_on_the_guest_μB": 0.02, "highest_filled_orbital": {"eV": -0.29, "percent_on_the_guest": 1}, "lowest_empty_orbital": {"eV": 0.43, "percent_on_the_guest": 7}}, "0": {"nearest_atoms_Å": {"As": [2.98, 2.99, 3.11, 3.12], "In": [3.72]}, "guest_off_its_site_Å": 1.08, "largest_move_of_a_host_atom_Å": 1.03, "the_cell's_moment_μB": 2, "moment_on_the_guest_μB": 0.07, "highest_filled_orbital": {"eV": -0.26, "percent_on_the_guest": 2}, "lowest_empty_orbital": {"eV": 0.27, "percent_on_the_guest": 12}}, "-1": {"nearest_atoms_Å": {"As": [2.89, 2.96, 2.96, 3.01]}, "guest_off_its_site_Å": 0.9, "largest_move_of_a_host_atom_Å": 1.3, "percent_of_the_trapped_carrier_on_the_guest": 8}, "-2": {"nearest_atoms_Å": {"As": [3.0, 3.06, 3.06, 3.08], "In": [3.52, 3.56, 3.66]}, "guest_off_its_site_Å": 1.09, "largest_move_of_a_host_atom_Å": 1.66, "the_cell's_moment_μB": 0, "highest_filled_orbital": {"eV": 0.04, "percent_on_the_guest": 4}, "lowest_empty_orbital": {"eV": 1.96, "percent_on_the_guest": 0}}}}, "HSE06": {"moments_and_shares": "Hirshfeld's and Voronoi's, in our DFT code", "nearest_atoms_of_the_replaced_atom_Å": {"As": [2.48, 2.48, 2.48, 2.48]}, "by_charge": {"+1": {"nearest_atoms_Å": {"As": [3.12, 3.14, 3.17, 3.18, 3.85, 3.89], "In": [3.56, 3.66, 3.86]}, "guest_off_its_site_Å": 1.18, "largest_move_of_a_host_atom_Å": 1.49, "the_cell's_moment_μB": 1, "moment_on_the_guest_μB": 0.05, "highest_filled_orbital": {"eV": -0.34, "percent_on_the_guest": 1}, "lowest_empty_orbital": {"eV": 0.85, "percent_on_the_guest": 5}}, "0": {"nearest_atoms_Å": {"As": [3.0, 3.01, 3.1, 3.11]}, "guest_off_its_site_Å": 1.03, "largest_move_of_a_host_atom_Å": 1.03, "the_cell's_moment_μB": 0, "highest_filled_orbital": {"eV": -0.32, "percent_on_the_guest": 2}, "lowest_empty_orbital": {"eV": 0.84, "percent_on_the_guest": 6}}, "-1": {"nearest_atoms_Å": {"As": [2.91, 2.96, 3.0, 3.02]}, "guest_off_its_site_Å": 0.91, "largest_move_of_a_host_atom_Å": 1.33, "the_cell's_moment_μB": 1, "moment_on_the_guest_μB": 0.06, "highest_filled_orbital": {"eV": -0.18, "percent_on_the_guest": 3}, "lowest_empty_orbital": {"eV": 0.8, "percent_on_the_guest": 6}}, "-2": {"nearest_atoms_Å": {"As": [2.99, 3.05, 3.06, 3.06], "In": [3.55, 3.59, 3.66]}, "guest_off_its_site_Å": 1.04, "largest_move_of_a_host_atom_Å": 1.62, "the_cell's_moment_μB": 0, "highest_filled_orbital": {"eV": 0.02, "percent_on_the_guest": 4}, "lowest_empty_orbital": {"eV": 2.34, "percent_on_the_guest": 1}}}}, "DD-RSH-CAM": {"moments_and_shares": "Hirshfeld's and Voronoi's, in our DFT code", "nearest_atoms_of_the_replaced_atom_Å": {"As": [2.48, 2.48, 2.48, 2.48]}, "by_charge": {"+1": {"nearest_atoms_Å": {"As": [3.11, 3.13, 3.16, 3.17, 3.83, 3.87], "In": [3.55, 3.64, 3.86]}, "guest_off_its_site_Å": 1.19, "largest_move_of_a_host_atom_Å": 1.49, "the_cell's_moment_μB": 1, "moment_on_the_guest_μB": 0.05, "highest_filled_orbital": {"percent_on_the_guest": 1}, "lowest_empty_orbital": {"eV": 0.86, "percent_on_the_guest": 5}}, "0": {"nearest_atoms_Å": {"As": [2.99, 3.0, 3.09, 3.1], "In": [3.74]}, "guest_off_its_site_Å": 1.05, "largest_move_of_a_host_atom_Å": 1.03, "the_cell's_moment_μB": 0, "highest_filled_orbital": {"eV": -0.32, "percent_on_the_guest": 2}, "lowest_empty_orbital": {"eV": 0.86, "percent_on_the_guest": 6}}, "-1": {"nearest_atoms_Å": {"As": [2.9, 2.95, 2.99, 3.01]}, "guest_off_its_site_Å": 0.93, "largest_move_of_a_host_atom_Å": 1.35, "the_cell's_moment_μB": 1, "moment_on_the_guest_μB": 0.05, "highest_filled_orbital": {"eV": -0.18, "percent_on_the_guest": 3}, "lowest_empty_orbital": {"eV": 0.82, "percent_on_the_guest": 6}}, "-2": {"nearest_atoms_Å": {"As": [2.98, 3.03, 3.05, 3.06], "In": [3.54, 3.58, 3.64]}, "guest_off_its_site_Å": 1.06, "largest_move_of_a_host_atom_Å": 1.63, "the_cell's_moment_μB": 0, "highest_filled_orbital": {"eV": 0.02, "percent_on_the_guest": 4}, "lowest_empty_orbital": {"eV": 2.38, "percent_on_the_guest": 1}}}}}, "structure": {"host": {"relaxed_in": "r²SCAN+rVV10", "relaxed_by": "our DFT code", "cell": {"a": 5.973}, "sites": [["In", "3c", 0, 0.5, 0.5], ["Al", "1a", 0, 0, 0], ["As", "4e", 0.2392, 0.2392, 0.2392]], "starting_structure": "an ordered model of a disordered alloy, made by putting other elements into a structure from the Materials Project or the Crystallography Open Database and relaxing it with the learned potential PET-OMat"}, "defect_in_r²SCAN+rVV10": {"supercell_vectors_Å": [[-5.973, -5.973, 5.973], [-5.973, 5.973, 5.973], [-5.973, 0.0, -11.945]], "the_16_nearest_atoms_from_the_guest_by_charge_Å": {"+1": [["As", -2.09, 0.65, -2.21], ["As", 2.2, 0.75, 2.08], ["As", -1.58, -2.57, 0.99], ["As", 1.05, -2.49, -1.69], ["In", -0.12, 1.99, 2.93], ["In", 3.07, 1.94, -0.23], ["As", -1.55, 3.31, 1.1], ["In", -3.32, 1.91, -0.27], ["As", 1.24, 3.26, -1.65], ["In", -0.12, 1.86, -3.42], ["In", 2.66, -1.73, 2.54], ["In", -3.2, -1.37, 2.6], ["As", -1.67, 0.24, 4.07], ["In", 2.66, -1.34, -3.36], ["As", 4.2, 0.2, -1.79], ["Al", -0.21, 4.8, -0.35]], "0": [["As", -0.9, 2.03, -1.99], ["As", -0.78, -2.03, 2.05], ["As", 2.46, -1.43, -1.26], ["As", 2.44, 1.32, 1.44], ["In", -2.02, -0.06, -3.12], ["In", -2.02, 3.15, 0.1], ["In", -1.98, -3.21, 0.04], ["In", -2.0, -0.02, 3.2], ["As", -3.39, -1.46, -1.36], ["As", -3.4, 1.37, 1.45], ["In", 1.24, -3.0, -2.9], ["In", 1.21, 2.93, 3.03], ["In", 1.22, 3.08, -3.05], ["In", 1.25, -3.18, 3.2], ["As", -0.31, -1.51, -4.46], ["As", -0.34, 4.5, 1.55]], "-1": [["As", 1.79, 1.63, 1.58], ["As", -1.91, -2.1, 0.82], ["As", -1.88, 0.88, -2.12], ["As", 0.96, -2.01, -2.02], ["In", -0.43, 2.63, 2.56], ["In", 2.75, -0.6, 2.55], ["In", 2.76, 2.61, -0.64], ["In", -3.42, -0.69, 2.34], ["In", -3.39, 2.41, -0.71], ["In", -0.52, -3.6, 2.37], ["As", -1.82, 0.83, 3.86], ["In", -0.48, 2.43, -3.6], ["In", 2.56, -0.69, -3.55], ["As", -1.82, 3.97, 0.8], ["In", 2.55, -3.57, -0.73], ["As", 1.0, -2.01, 3.9]], "-2": [["As", -2.01, 0.62, -2.13], ["As", 1.86, 1.63, 1.8], ["As", -1.95, -2.22, 0.79], ["As", 0.84, -2.2, -1.99], ["In", -0.51, 2.41, 2.52], ["In", 2.56, 2.4, -0.58], ["In", 2.56, -0.76, 2.5], ["In", -3.49, 2.19, -0.71], ["In", -0.63, 2.21, -3.61], ["As", -1.95, 3.77, 0.79], ["In", -3.53, -0.89, 2.33], ["As", 0.84, 3.77, -2.02], ["As", -1.95, 0.66, 3.85], ["In", 2.45, -0.89, -3.53], ["As", 3.96, 0.66, -1.96], ["In", -0.66, -3.78, 2.38]]}}}, "notes": {"on all the methods": ["Charges from +2 to −2 were calculated, in a supercell of 48 atoms whose images lie 10.3 Å apart. There, at one mean-value k-point, away from Γ, VASP relaxed 88 defect structures with PBEsol, and then, with r²SCAN+rVV10, the best at each charge that the defect held. A relaxation stops, often at its first step in the second functional, once it is predicted to gain under 4 meV more in the first or 8 meV in the second (16 after its first step), and that gain is counted. One that runs out of steps may have up to 50 meV left. The size correction (after Kumagai and Oba) uses a static permittivity of 13.6. Of the structures in PBEsol, 60 began from random distortions, at charges of +2, +1, 0, −1 and −2, and four of these came to no usable end. Where PBEsol left other forms near the best there, the lowest few were relaxed in r²SCAN+rVV10 too. Last, eight in PBEsol began from the best structure of a nearby charge. That stage found no clearly lower state that is counted. Since the first supercell's size can decide between close structures, four more of them, at charges of +1, −1 and −2, were relaxed in r²SCAN+rVV10 in a larger one too. No clearly lower state came of that.", "Only the nearest neighbours are listed, so longer bonds may be left out.", "Every value leaves out spin–orbit coupling, which in r²SCAN+rVV10 narrows the host's gap by 0.10 eV (14%).", "The host was relaxed with its symmetry kept. On a coarser k-mesh that both codes took, VASP's gap with the supercell's PAW files differs from our DFT code's in HSE06 by −0.013 eV (−1.3%), and in DD-RSH-CAM by −0.074 eV (−6.4%). The conduction-band bottom is set by our DFT code's gap, so depths below it from VASP's cells would change by as much against VASP's own.", "DD-RSH-CAM's share of exact exchange comes from the electronic permittivity in r²SCAN, and wasn't made self-consistent. Fitted to the screening in the random-phase approximation on r²SCAN's bands, its inverse range is 1.17 Å⁻¹.", "The search can still miss a lower structure. In 91 settled defects of a random sample, twelve further random starting structures at each charge that they held lowered the least energy at some Fermi level by over 0.1 eV in 11, in r²SCAN's first supercell. The median of those falls was 0.4 eV (17% of the gap), and the largest 1.9 eV. Counting unstable charges too, 27 of 424 states fell by over 0.1 eV. This record's values include no such further random structures.", "To scale any error here, 0.1 eV is 9.6% of this crystal's gap in HSE06. The tests and other runs of ours that the methods' notes cite mostly used earlier builds of the programs."], "on r²SCAN+rVV10": ["Aligned by the mean electrostatic potential, HSE06's valence-band top lies 0.17 eV below r²SCAN+rVV10's, and its conduction-band bottom 0.13 eV above r²SCAN+rVV10's, whose gap is 0.74 eV with the supercell's settings. Unless it is said below, a deep level stays put while those edges move, so its depth changes by that edge's shift.", "With r²SCAN+rVV10, VASP also relaxed the states that are stable or nearly so in a larger supercell, of 96 atoms whose images lie 14.6 Å apart, and corrected them likewise. That changed their energies by −0.09 eV at +1, −0.04 eV at 0, +0.06 eV at −1, +0.07 eV at −1 with the hole trapped and +0.08 eV at −2. In that cell they and the perfect crystal were last relaxed with four k-points in place of one, which by itself changed their energies by up to 0.19 eV, except that a state with a trapped or a widely spread carrier kept one, and takes that change from a state without it. The results include those changes, while the structures and the relaxation that follows a capture are the first cell's. Any other charge takes the change of the nearest one that was repeated without a trapped carrier. Counting from the valence-band top, the first cell alone gave (+1/0) at 0.06 eV; (0/−1) unsettled at 0.30 eV; (−1/−2) at 0.70 eV.", "The level (0/−1) isn't settled, since if the localised hole comes out too deep, it comes out too near the valence band. The crossing (0/−2) doesn't depend on that, and lies 0.56 eV above the valence-band top. At the level (−1/−2) the hole is localised on a single As (one with 3 In and 1 K neighbours). Its energy is taken from the orbital that it empties, in the distorted cell with that orbital filled, since r²SCAN would spread it out, and moves with the valence-band top from r²SCAN to HSE06.", "At a charge of −2, it has 4 As at 3.00 to 3.08 Å and 2 In at 3.52 to 3.56 Å, where Al had 4 As at 2.47 Å, and lies 1.1 Å off the site, and one As atom has moved 1.7 Å away from the defect's site. At a charge of 0, with two unpaired electrons and 64% of the atoms' spin on two As, it has 4 As at 2.98 to 3.12 Å, where Al had 4 As at 2.47 Å, and lies 1.1 Å off the site, and 2 As atoms have moved 0.9 to 1.0 Å away from the defect's site. At a charge of +1, with one unpaired electron and 64% of the atoms' spin on one As, it has 4 As at 3.11 to 3.19 Å and 2 In at 3.54 to 3.64 Å, where Al had 4 As at 2.47 Å, and lies 1.2 Å off the site, and one As atom has moved 1.5 Å away from the defect's site, and two As have formed a bond of 2.60 Å. At a charge of −1 the defect has the localised hole. 51% of its orbital is on one As, with 8% on one K nearby. The As's 3 bonds to In, of 2.60 Å, lengthen by 0.02 Å, and its bond to K, of 3.06 Å, shortens by 0.17 Å. The As moves 0.33 Å relative to those neighbours.", "At a charge of +2 it or the atoms near it can rearrange, but the best such structure that was found misses being stable by 0.38 eV where it comes nearest: it has 6 As at 3.20 to 3.72 Å and 4 In at 3.69 to 3.77 Å, where Al had 4 As at 2.47 Å, and lies 1.2 Å off the site, and 2 As atoms have moved 1.3 Å away from the defect's site, and two As have formed a bond of 2.65 Å.", "These energies put the crystal 8 meV per atom above its competing phases of other formulas, which is within the functional's error, so it is taken as level with them, which narrows the chemical potentials' range or fixes them.", "The following capture's numbers are only for information, and aren't settled, since the carrier is loosely trapped, and in an earlier test in GaN such a one's emission came out 0.8 eV too low, or 23% of its gap. At a charge of −1 the defect can capture an electron from the conduction-band bottom, which frees 0.32 eV. The atoms then move, by 4.9 amu^½ Å in mass-weighted distance, and give 0.33 eV to phonons, which is more than that, so it gives off no light. Of that relaxation, 0.11 eV is the correction for the cell's size, mostly for the ions' polarisation beyond it. The motion and its forces are only those within the cell. By the forces that set off that motion, the phonons' mean energy is 16 meV, and so the Huang–Rhys factor is 21. The two states' parabolas cross 0.00 eV up, which is the classical barrier to capture without light. Any error in HSE06's gap passes into these energies.", "These numbers aren't settled, and are only for information. Counted from the valence-band top, the runs put the level (0/−1) at 0.41 eV.", "The supercell's shape and volume were held, and the strain around this K reaches its images, so the formation energies may be too high or too low.", "The level (+1/0) lies inside r²SCAN's own valence band, and would leave the gap if it moved with that edge to HSE06's. In GaN, two holes that spread as far over their neighbours as this one still came out about 0.2 eV too deep, or 6% of its gap, in the larger supercell. The level (+1/0) lies so near the valence-band top that the charge +1 may not be stable. The charge −1 is stable by only 0.16 eV, which is within this method's error, so it may not be stable at all.", "The chemical potentials rest on energies at 0 K in r²SCAN+rVV10, by our DFT code, of the elements, the host and any competing phases, each relaxed within its symmetry and searched for lower magnetic states in small cells. Those phases were picked from lists of known and predicted crystals by earlier calculations and learned potentials' estimates, so one may have been missed. Unmeasured cells that seem to be only the host with a little of the guest weren't counted.", "The potentials depend on a compound of which our lists have no measured structure. If it isn't really so stable, the defect would usually cost less."], "on HSE06": ["Our DFT code then relaxed the perfect cell and nine of the defect's structures in HSE06, on the same lattice but without dispersion forces. The perfect cell's atoms hardly moved. The valence-band top and the gap of 1.04 eV are HSE06's by our DFT code for the crystal's own cell, whose atoms were relaxed likewise, but on a k-mesh and with its symmetry kept. That hardly changed the gap.", "At each structure's end our DFT code searched for a lower electronic state, with the net spin free. The atoms were held in that search, so it can miss a state that is lower only once they have moved. At a charge of 0 the state that counts is that search's, with opposed moments and no net spin, and lies 0.03 eV below the state with two unpaired electrons from which the search began, which is part of its gain on relaxing.", "At a charge of +1 the defect was also relaxed from this hybrid's state at a charge of 0, with a further hole put on another As nearby, which gave no clearly lower state with that hole trapped.", "With r²SCAN+rVV10, VASP also relaxed the states that are stable or nearly so in a larger supercell, of 96 atoms whose images lie 14.6 Å apart, and corrected them likewise. That changed their energies by −0.09 eV at +1, −0.04 eV at 0, +0.07 eV at −1 and +0.08 eV at −2. In that cell they and the perfect crystal were last relaxed with four k-points in place of one, which by itself changed their energies by up to 0.19 eV, except that a state with a trapped or a widely spread carrier kept one, and takes that change from a state without it. HSE06 wasn't run in that cell, and its energies at those charges are given the same changes. Any other charge takes the change of the nearest one that was repeated without a trapped carrier. Where its own hole is spread and not trapped, that state takes the change of the one without it.", "As the Fermi level rises through the gap, the defect's charge goes from +1 to 0, then −1, then −2. (+1/0) lies 0.11 eV above the valence-band top and 0.93 eV below the conduction-band bottom. (0/−1) lies 0.52 eV above the valence-band top and 0.52 eV below the conduction-band bottom. (−1/−2) lies 0.63 eV above the valence-band top and 0.41 eV below the conduction-band bottom.", "Counting from the valence-band top, the study from r²SCAN+rVV10's energies, in the same gap, has (+1/0) at 0.10 eV; (0/−1) unsettled at 0.40 eV; (−1/−2) at 0.72 eV. That study's energy at a charge of −1 isn't plain r²SCAN's, whose self-interaction tends to spread a carrier. The trapped hole's energy is taken from its orbital, as calculated in the same structure without that carrier.", "At a charge of −2, it has 4 As at 2.99 to 3.06 Å and 2 In at 3.55 to 3.59 Å, where Al had 4 As at 2.47 Å, and lies 1.0 Å off the site, and one As atom has moved 1.6 Å away from the defect's site. At a charge of −1, with one unpaired electron and 59% of the atoms' spin on one As, it has 4 As at 2.91 to 3.02 Å, where Al had 4 As at 2.47 Å, and lies 0.9 Å off the site, and one As atom has moved 1.3 Å away from the defect's site. At a charge of 0, it has 4 As at 3.00 to 3.11 Å, where Al had 4 As at 2.47 Å, and lies 1.0 Å off the site, and 2 As atoms have moved 0.9 to 1.0 Å away from the defect's site. At a charge of +1, with one unpaired electron and 66% of the atoms' spin on one As, it has 4 As at 3.12 to 3.18 Å and 2 In at 3.56 to 3.66 Å, where Al had 4 As at 2.47 Å, and lies 1.2 Å off the site, and one As atom has moved 1.5 Å away from the defect's site, and two As have formed a bond of 2.59 Å.", "At a charge of +2 it can rearrange, but the best such structure that was found misses being stable by 0.32 eV where it comes nearest: it has 6 As at 3.20 to 3.75 Å and 4 In at 3.71 to 3.78 Å, where Al had 4 As at 2.47 Å, and lies 1.2 Å off the site, and 2 As atoms have moved 1.4 Å away from the defect's site, and two As have formed a bond of 2.64 Å.", "The defect's own relaxation in HSE06 gained 0.02 eV at +2, 0.01 eV at +1, 0.05 eV at 0, 0.02 eV at −1 and 0.03 eV at −2. With self-interaction taken out, the study in r²SCAN traps a hole 0.72 eV from the valence-band top, at a charge of −1. Methods can differ by half an eV or more on such a carrier, even on one structure.", "At a charge of −1 the defect can capture a hole from the valence-band top, which frees 0.52 eV. The atoms then move, by 10.2 amu^½ Å in mass-weighted distance, and give 0.50 eV to phonons, so the emission peaks at 0.02 eV. Of that relaxation, 0.02 eV is the correction for the cell's size, mostly for the ions' polarisation beyond it. The motion and its forces are only those within the cell. The two states' parabolas cross 0.00 eV up, which is the classical barrier to capture without light. Any error in HSE06's gap passes into these energies. The two charges' structures weren't found in matching places and orientations, and copies that are alike in the crystal can differ in energy in this supercell at its one k-point. So the final state was relaxed again from its copy nearest the initial structure, and ended 0.05 eV lower. The forces lead towards that copy, so the relaxation and distance above are to it. With the atoms held, the captured hole's level lies near its band as the supercell's own run has that, which needn't be at the edge from which these energies count. So it may be mixed with that band's states, which would weaken the forces, and the phonons' energy, the Huang–Rhys factor and any emission's width aren't settled. By these energies so much of what the capture frees goes to phonons that it would hardly give light, so its peak is only for information. This hybrid's light, as it's calculated here, wasn't checked against measurement. This capture's relaxation rests on one k-point in the first supercell, and has no usable check on more. ", "The charge −1 is stable by only 0.05 eV, which is within this method's error, so it may not be stable at all. The level (+1/0) lies so near the valence-band top that the charge +1 may not be stable.", "The search can miss holes that are trapped on separate anions, and the hybrid was given a further start for them only where its notes say so, on one choice of atoms. So a state with several holes may lie lower than any here, by some tenths of an eV or more, which would move or add levels on the valence band's side.", "A further hole began with its spin parallel to the others. ", "This K has no valence electron left to give once the defect's charge is −2, so at 0 the further holes are on the host's atoms."], "on DD-RSH-CAM": ["Our DFT code then relaxed the perfect cell and eight of the defect's structures in DD-RSH-CAM, on the same lattice but without dispersion forces. The perfect cell's atoms hardly moved. The valence-band top and the gap of 1.15 eV are DD-RSH-CAM's by our DFT code for the crystal's own cell, whose atoms were relaxed likewise, but on a k-mesh and with its symmetry kept. That hardly changed the gap. DD-RSH-CAM's share of exact exchange falls from 100% at short range to 9% at long range, which is the inverse of the crystal's electronic permittivity, and is half way between at 0.4 Å.", "At each structure's end our DFT code searched for a lower electronic state, with the net spin free. The atoms were held in that search, so it can miss a state that is lower only once they have moved. At a charge of 0 the state that counts is that search's, with opposed moments and no net spin, and lies 0.04 eV below the state with two unpaired electrons from which the search began, which is part of its gain on relaxing.", "With r²SCAN+rVV10, VASP also relaxed the states that are stable or nearly so in a larger supercell, of 96 atoms whose images lie 14.6 Å apart, and corrected them likewise. That changed their energies by −0.09 eV at +1, −0.04 eV at 0, +0.07 eV at −1 and +0.08 eV at −2. In that cell they and the perfect crystal were last relaxed with four k-points in place of one, which by itself changed their energies by up to 0.19 eV, except that a state with a trapped or a widely spread carrier kept one, and takes that change from a state without it. DD-RSH-CAM wasn't run in that cell, and its energies at those charges are given the same changes. Any other charge takes the change of the nearest one that was repeated without a trapped carrier. Where its own hole is spread and not trapped, that state takes the change of the one without it.", "As the Fermi level rises through the gap, the defect's charge goes from +1 to 0, then −1, then −2. (+1/0) lies 0.17 eV above the valence-band top and 0.98 eV below the conduction-band bottom. (0/−1) lies 0.54 eV above the valence-band top and 0.61 eV below the conduction-band bottom. (−1/−2) lies 0.64 eV above the valence-band top and 0.51 eV below the conduction-band bottom.", "Counting from the valence-band top, the study from r²SCAN+rVV10's energies, in HSE06's gap of 1.0 eV, has (+1/0) at 0.10 eV; (0/−1) unsettled at 0.40 eV; (−1/−2) at 0.72 eV. That puts (+1/0) 0.93 eV and (−1/−2) 0.32 eV below HSE06's conduction-band bottom. That study's energy at a charge of −1 isn't plain r²SCAN's, whose self-interaction tends to spread a carrier. The trapped hole's energy is taken from its orbital, as calculated in the same structure without that carrier.", "At a charge of −2, it has 4 As at 2.98 to 3.06 Å and 2 In at 3.54 to 3.58 Å, where Al had 4 As at 2.47 Å, and lies 1.1 Å off the site, and one As atom has moved 1.6 Å away from the defect's site. At a charge of −1, with one unpaired electron and 57% of the atoms' spin on one As, it has 4 As at 2.90 to 3.01 Å, where Al had 4 As at 2.47 Å, and lies 0.9 Å off the site, and one As atom has moved 1.3 Å away from the defect's site. At a charge of 0, it has 4 As at 2.99 to 3.10 Å, where Al had 4 As at 2.47 Å, and lies 1.0 Å off the site, and 2 As atoms have moved 0.9 to 1.0 Å away from the defect's site. At a charge of +1, with one unpaired electron and 65% of the atoms' spin on one As, it has 4 As at 3.11 to 3.17 Å and 2 In at 3.55 to 3.64 Å, where Al had 4 As at 2.47 Å, and lies 1.2 Å off the site, and one As atom has moved 1.5 Å away from the defect's site, and two As have formed a bond of 2.59 Å.", "At a charge of +2 it can rearrange, but the best such structure that was found misses being stable by 0.27 eV where it comes nearest: it has 6 As at 3.19 to 3.73 Å and 4 In at 3.70 to 3.77 Å, where Al had 4 As at 2.47 Å, and lies 1.2 Å off the site, and 2 As atoms have moved 1.4 Å away from the defect's site, and two As have formed a bond of 2.64 Å.", "The defect's own relaxation in DD-RSH-CAM gained 0.01 eV at +2, 0.01 eV at +1, 0.05 eV at 0, 0.01 eV at −1 and 0.01 eV at −2. With self-interaction taken out, the study in r²SCAN traps a hole 0.72 eV from the valence-band top, at a charge of −1. Methods can differ by half an eV or more on such a carrier, even on one structure.", "At a charge of 0 the defect can capture an electron from the conduction-band bottom, which frees 0.61 eV. The atoms then move, by 10.6 amu^½ Å in mass-weighted distance, and give 0.25 eV to phonons, so the emission peaks at 0.36 eV. Of that relaxation, 0.03 eV is the correction for the cell's size, mostly for the ions' polarisation beyond it. The motion and its forces are only those within the cell. By the forces that set off that motion, the phonons' mean energy is 11 meV, and so the Huang–Rhys factor is 22. That makes the band 0.12 eV wide at half its height in the cold, and 0.27 eV at 300 K. The two states' parabolas cross 0.13 eV up, which is the classical barrier to capture without light. Any error in DD-RSH-CAM's gap passes into these energies. Stiff modes rule the phonons' mean energy, so the Huang–Rhys factor is a lower bound. This hybrid's light, as it's calculated here, wasn't checked against measurement. This capture's relaxation rests on one k-point in the first supercell, and has no usable check on more. ", "The charge −1 is stable by only 0.05 eV, which is within this method's error, so it may not be stable at all.", "The search can miss holes that are trapped on separate anions, and the hybrid was given a further start for them only where its notes say so, on one choice of atoms. So a state with several holes may lie lower than any here, by some tenths of an eV or more, which would move or add levels on the valence band's side.", "This K has no valence electron left to give once the defect's charge is −2, so at 0 the further holes are on the host's atoms."]}, "run_times": ["HSE06 single point, with a search for lower states, in our DFT code, 2 runs (48 atoms): 138 to 248 s each on 8 vCPUs (AMD EPYC).", "HSE06 relaxation, with a search for lower states, in our DFT code, 11 runs (48 atoms): 60 to 1,705 s each on 8 vCPUs (AMD EPYC, Intel Xeon).", "HSE06 band edges of the host in our DFT code (8 atoms): 7 s on 16 vCPUs (AMD EPYC).", "HSE06 relaxation of the host's own cell in our DFT code (8 atoms): 22 s on 8 vCPUs (Intel Xeon).", "HSE06 band edges of the host in our DFT code (8 atoms): 18 s on 8 vCPUs (AMD EPYC).", "DD-RSH-CAM single point, with a search for lower states, in our DFT code, 2 runs (48 atoms): 179 to 378 s each on 8 vCPUs (AMD EPYC, Intel Xeon).", "DD-RSH-CAM relaxation, with a search for lower states, in our DFT code, 10 runs (48 atoms): 82 to 1,490 s each on 8 vCPUs (AMD EPYC, Intel Xeon).", "DD-RSH-CAM band edges of the host in our DFT code (8 atoms): 8 s on 16 vCPUs (AMD EPYC).", "DD-RSH-CAM relaxation of the host's own cell in our DFT code (8 atoms): 57 s on 8 vCPUs (Intel Xeon).", "DD-RSH-CAM band edges of the host in our DFT code (8 atoms): 63 s on 8 vCPUs (Intel Xeon).", "HSE06 single point of a reference in our DFT code, 2 runs (1 atoms): 9 to 11 s each on 8 vCPUs (AMD EPYC).", "r²SCAN+rVV10 single point, with a search for lower states, in our DFT code, 5 runs (48 atoms): 31 to 339 s each on 8 vCPUs (AMD EPYC, Intel Xeon).", "r²SCAN+rVV10 single point of a reference in our DFT code, 2 runs (1 atoms): 4 s each on 8 vCPUs (AMD EPYC)."]}